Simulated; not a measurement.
{"formula": "BaBiO3", "space_group": "P2_1/c", "property": "band gap", "method": {"name": "HSE06, without phonons or spin–orbit coupling, but for the values that name the coupling", "program": "dft"}, "notes": ["HSE06's band edges were sought on its k-mesh, at points where the ground state's bands lie at or near their edges, and where its own levels pointed to a narrower gap. So a place that symmetry doesn't fix is usually taken from those bands, and is only rough.", "The change that spin–orbit coupling makes to the gap is from HSE06 made self-consistent with it.", "In our tests on 16 gaps under 4 eV, HSE06 with the coupling was 0.2 eV narrower than measured on average, and it can be 1 eV narrower in an ionic crystal.", "Coordinates of k are in the reciprocal axes of the conventional cell."], "structure": {"cell": {"a": 6.2, "b": 6.155, "c": 10.645, "beta": 125.31}, "sites": [["Ba", "4e", 0.243, 0.0103, 0.7491], ["Bi", "2a", 0, 0, 0], ["Bi", "2d", 0.5, 0, 0.5], ["O", "4e", 0.187, 0.2455, 0.461], ["O", "4e", 0.2127, 0.7295, 0.4616], ["O", "4e", 0.3102, 0.0071, 0.2395]], "relaxed_in": "r²SCAN", "starting_structure": "a measured one from the Crystallography Open Database"}, "values": {"band_gap_eV": 0.7, "gap_type": "indirect", "valence_top_at": "zone-boundary point k = (0.5, 0.5, 0)", "conduction_bottom_at": "zone-boundary point k = (0.5, 0, 0)", "least_direct_gap_eV": 1.79, "least_direct_gap_at": "near k = (0.5, 0.17, 0)", "band_gap_with_spin_orbit_eV": 0.6, "least_direct_gap_with_spin_orbit_eV": 1.71}, "ground_state": {"method": "r²SCAN", "program": "dft", "energy_above_hull_meV_per_atom": 0, "band_gap_eV": 0.31, "band_gap_with_spin_orbit_eV": 0.23, "magnetic_order": "none"}, "notes_on_the_results": {"on_the_method": {"known_error": "In our tests on 27 semiconductors to which it gave under 1 eV, HSE06 missed the measured gap by 0.2 eV on average."}}, "run_times": {"this_property": ["HSE06 single point with band energies, 2 runs (20 atoms): 2.8 min (12 k-points, bands at 3 k-points) and 3.4 min (48 k-points, bands at 7 k-points) on 16 vCPUs.", "HSE06+SOC single point with band energies (20 atoms, 12 k-points, bands at 3 k-points): 2.6 min on 32 vCPUs (AMD EPYC).", "Together these used 3.0 vCPU-hours."]}}